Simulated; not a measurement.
{"material": "amorphous Si₆₀B₃₂Zr₈ oxide", "nominal_atomic_percent": {"B": 11.27, "O": 64.79, "Si": 21.13, "Zr": 2.82}, "how_its_cells_were_made": "The learned potential PET-MAD-S 1.6 cooled 6 melts of about 100 atoms (starting temperature 4300 to 4500 K) at 120 K/ps, with its pressure corrected to DFT's, to 45% of their starting temperature, and then to 300 K in a few ps. VASP, in r²SCAN+rVV10 without spin, then relaxed each glass's atoms and volume at 0 K. Springs kept the hot anions from pairing. So fast a quench leaves more disorder than a real glass has, and the composition may really crystallise or unmix.", "cell": "Number 5 of 6. One cell's values scatter about the glass's.", "atoms_in_the_cell": {"B": 12, "O": 66, "Si": 21, "Zr": 3}, "structure": {"method": "A learned potential's quench, last relaxed in r²SCAN+rVV10 by our DFT code.", "cubic_cell_side_angstrom": 11.263, "positions_angstrom": {"B": [[8.24, 9.39, 3.9], [3.27, 0.59, 0.03], [6.17, 9.89, 10.84], [7.78, 2.15, 6.26], [5.81, 4.49, 8.52], [10.15, 2.31, 9.47], [5.18, 0.46, 9.72], [3.27, 4.19, 3.22], [8.4, 10.58, 0.58], [5.16, 8.54, 7.25], [10.91, 6.43, 3.94], [1.59, 1.86, 1.1]], "O": [[4.71, 1.62, 5.98], [11.13, 6.4, 5.27], [5.38, 3.5, 7.71], [0.82, 4.68, 6.93], [2.49, 6.45, 5.86], [4.41, 6.54, 10.51], [2.79, 8.54, 9.95], [2.02, 3.91, 2.65], [9.38, 7.55, 7.25], [0.55, 1.54, 1.96], [2.8, 1.23, 1.16], [10.23, 7.98, 9.71], [0.69, 9.15, 0.07], [0.3, 10.93, 3.8], [10.32, 5.5, 8.76], [7.2, 9.98, 0.46], [7.94, 3.7, 1.27], [9.88, 2.97, 10.61], [4.98, 5.77, 5.69], [7.17, 3.15, 5.53], [0.76, 10.06, 8.9], [0.6, 0.14, 6.33], [8.27, 8.73, 2.7], [9.65, 6.67, 3.49], [4.32, 9.38, 6.59], [6.96, 4.73, 3.44], [9.09, 1.8, 5.97], [9.25, 10.11, 7.26], [10.83, 2.91, 8.41], [7.83, 6.35, 1.58], [10.72, 4.13, 2.04], [4.08, 7.93, 4.39], [0.68, 6.22, 3.07], [1.31, 2.75, 0.09], [4.99, 8.25, 8.57], [2.42, 11.07, 10.6], [7.61, 5.77, 5.76], [9.83, 1.01, 9.31], [8.36, 8.74, 5.08], [6.26, 5.67, 8.01], [5.63, 5.04, 1.14], [8.94, 1.89, 3.29], [0.01, 2.25, 4.41], [6.13, 10.75, 9.76], [4.19, 3.24, 3.39], [1.47, 4.48, 9.41], [4.43, 10.56, 4.18], [1.29, 5.35, 0.61], [2.42, 1.24, 3.94], [7.07, 1.53, 7.22], [8.1, 10.75, 3.89], [3.46, 5.52, 3.55], [6.31, 1.23, 3.02], [4.84, 1.1, 8.59], [8.47, 0.5, 1.37], [3.51, 4.17, 11.1], [9.52, 10.06, 0.04], [10.89, 9.07, 5.55], [0.66, 7.19, 7.66], [5.2, 8.97, 11.05], [4.55, 0.78, 10.92], [6.19, 7.9, 6.6], [9.34, 4.09, 4.63], [10.01, 7.68, 1.05], [5.8, 4.35, 9.89], [2.16, 9.53, 5.14]], "Si": [[5.46, 1.93, 7.35], [0.9, 1.17, 3.57], [6.27, 6.29, 6.52], [1.01, 6.21, 6.39], [3.78, 9.4, 5.04], [7.08, 4.94, 1.84], [0.21, 4.4, 8.4], [7.79, 0.72, 2.9], [9.72, 2.51, 4.63], [3.76, 6.42, 4.84], [10.42, 8.7, 11.15], [9.44, 8.85, 6.28], [1.92, 4.21, 10.92], [10.45, 7.08, 8.38], [7.76, 4.49, 4.81], [8.94, 7.34, 2.21], [4.33, 8.07, 10.01], [4.86, 5.06, 10.99], [0.72, 10.22, 5.22], [0.86, 4.93, 2.12], [1.68, 9.69, 10.17]], "Zr": [[4.45, 1.34, 4.04], [9.62, 2.74, 1.26], [10.73, 11.18, 7.93]]}}, "density": {"method": "The volume that VASP's r²SCAN+rVV10 gave after the learned potential's quench.", "known_error": "It was 4% from the measured density (root mean square) in 45 oxide glasses and dense films.", "g_per_cm3": 2.38}, "thermal_conductivity": {"method": "Calculated by the harmonic theory of Allen and Feldman, in r²SCAN+rVV10 without spin, by our plane-wave PAW DFT code. That relaxed the cell's atoms again at its volume, to 0.003 eV/Å, and found its force constants by perturbation theory, at 500 eV and Γ. They were interpolated to 4×4×4 wavevectors, with the long-ranged forces of the Born charges. A mode's diffusivity sums its couplings to the others by the heat flux, and we gave that sum's delta function a Gaussian's standard deviation of 1.6 meV, which is four spacings of the lower half of the modes. The modes have Bose–Einstein statistics, and the structure is frozen at every temperature. Anharmonicity, the long free paths of sound waves, any electrons' heat and a film's interfaces are left out.", "known_error": "It usually reads low, and it failed its check on films. For about 55 bulk oxide glasses at room temperature, it gave a median 0.8 of the measured value, and 0.65 to 1.1 for eight in ten. About a quarter of those were measured as diffusivities, which we multiplied by our own heat capacities. For 19 oxide and nitride films the median was 0.8 too, but that range was 0.5 to 1.6, and it predicted the changes between one laboratory's films no better than assuming none. In–Zn and In–Ga–Zn oxides read 0.45 to 0.75, and no oxide of Hf or Zr could be checked. Other temperatures are nearly unchecked, and the cold values can be much lower still, as Si₃N₄'s was at 100 K.", "at_300_k_w_per_m_k": 0.679, "along_x_y_and_z_at_300_k_w_per_m_k": [0.661, 0.653, 0.723], "by_temperature_w_per_m_k": {"100 K": 0.354, "150 K": 0.475, "200 K": 0.563, "250 K": 0.628, "300 K": 0.679, "400 K": 0.752, "500 K": 0.801, "600 K": 0.835}}, "dielectric_response": {"method": "Perturbation theory in r²SCAN+rVV10 by our DFT code, on a shifted 2×2×2 mesh, with the ions' part from the harmonic modes at Γ. One soft mode can dominate that part in a cell.", "known_error": "These weren't themselves checked against measurements. In 356 oxide cells both constants were a median 2% above those of a method in VASP, whose static constant erred by about 25% against measured oxides. That one was 1.6 to 1.8 times too high for five of nine films with much La or Zr, and only 0.4 to 0.6 of the four highest measured constants, those of Nb₂O₅, SrTa₂O₆, LaLuO₃ and a bismuth borate.", "electronic_dielectric_constant": 2.32, "static_dielectric_constant": 4.48, "mean_born_charges_e": {"B": 2.28, "O": -1.67, "Si": 3.31, "Zr": 4.33}}, "run_times": ["r²SCAN+rVV10 relaxation, perturbation theory with a field and Allen–Feldman sums in our DFT code (102 atoms): 493 s on 16 vCPUs (AMD EPYC)."]}